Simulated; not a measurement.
{"formula": "YCo3Ga2", "space_group": "P6/mmm", "property": "electric field gradients and quadrupole couplings", "method": {"name": "r²SCAN", "program": "dft", "known_error": "In our tests on 74 crystals, none a known magnet or with a U, 83 quadrupole couplings lay typically 10% from the measured ones, but small ones can be far off, and in four salts with nearly degenerate d orbitals Fe's Mössbauer splittings were mostly 1.6 to 3 times too large."}, "notes": ["The gradients are for atoms at rest. Vzz is the tensor's principal value of largest size. A coupling is the size of eQVzz/h, for the isotope's tabulated quadrupole moment Q (Stone, IAEA, INDC(NDS)-0833, 2021). A site's number counts its element's sites in the structure's order.", "The gradients are those of the magnetic state, whose order, uneven filling of the orbitals or slight distortion can give a site a gradient or an asymmetry that the structure's symmetry forbids. Where it makes a site's atoms differ, the largest is given. An NQR line leaves out the hyperfine field of that order, which would split it.", "The remaining notes are on the crystal's structure and ground state.", "A real form can lie above another if it is made at high pressure or temperature. DFT can also misrank two forms, as r²SCAN puts rutile above anatase, and hcp Co above bcc.", "r²SCAN puts the magnetic metals Cr, Fe and Co too low in energy beside many of their compounds, so one that has been made can seem unstable, most of all where that element is among its competing phases.", "r²SCAN can give a metal moments that are too large, or that the real one lacks, and can choose the wrong order."], "caution": "Some of these results are doubtful; see the notes after them.", "structure": {"cell": {"a": 8.781, "c": 3.992}, "sites": [["Y", "1a", 0, 0, 0], ["Y", "2d", "1/3", "2/3", 0.5], ["Co", "3f", 0.5, 0, 0], ["Co", "6l", 0.1856, 0.3712, 0], ["Ga", "6k", 0.3073, 0, 0.5]], "relaxed_in": "r²SCAN", "starting_structure": "a measured one from the Crystallography Open Database"}, "values": {"sites": {"Y1": {"Vzz_1e21_V_per_m2": 12.8, "asymmetry": 0.0}, "Y2": {"Vzz_1e21_V_per_m2": -3.93, "asymmetry": 0.0}, "Co1": {"Vzz_1e21_V_per_m2": -2.05, "asymmetry": 0.72, "isotope": "59Co", "quadrupole_coupling_size_MHz": 20.8, "highest_NQR_line_MHz": 4.22}, "Co2": {"Vzz_1e21_V_per_m2": -1.26, "asymmetry": 0.18, "isotope": "59Co", "quadrupole_coupling_size_MHz": 12.8, "highest_NQR_line_MHz": 2.74}, "Ga": {"Vzz_1e21_V_per_m2": -9.73, "asymmetry": 0.81, "Vzz_axis": "along c", "isotope": "69Ga", "quadrupole_coupling_size_MHz": 40.2, "highest_NQR_line_MHz": 22.2}}}, "ground_state": {"method": "r²SCAN", "program": "dft", "energy_above_hull_meV_per_atom": 76, "magnetic_order": "antiferromagnetic"}, "notes_on_the_results": {"notes": ["By Löwdin's projections, Ga's p orbital along the axis of Vzz holds 1.02 electrons, and the two across it 0.80 each on average. These counts move charge from anions to cations, so they compare only between sites with like neighbours, and to about 0.03 electron. In our tests such counts followed large changes of a gradient, but not always those of about 10%.", "At Y1, Y2, Co1 and Co2, a coarser mesh of k-points may change the gradient by up to a quarter, or by 0.04 × 10²¹ V/m² where it is small.", "Where the asymmetry is near 1, Vzz's sign and axis say little.", "The remaining notes are on the crystal's structure and ground state.", "Another structure of this formula, one built by analogy with a form of TbCo₃Ga₂, in space group P-62m, lies 21 meV per atom below the crystal."]}, "run_times": {"this_property": ["r²SCAN single point with electric field gradients, 2 runs (36 atoms, spin-polarised): 56 s (150 k-points) and 79 s (252 k-points) on 16 vCPUs (AMD EPYC).", "r²SCAN single point (36 atoms, 252 k-points, spin-polarised): 2.0 min on 16 vCPUs (AMD EPYC).", "Together these used 69 vCPU-minutes."]}}